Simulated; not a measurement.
{"formula": "GaVO4", "space_group": "Cmcm", "property": "core-level binding energy in X-ray photoemission", "of": {"line": "Ga 2p3/2"}, "method": {"name": "HSE06 without the valence electrons' spin–orbit coupling, with a core electron taken out of one atom in a supercell of 96 atoms, and the valence electrons relaxed (ΔSCF)", "program": "dft", "known_error": "In our tests without moments, this calculation in HSE06 put 15 measured lines of elements past Ti too low by 0.4 to 2.8 eV, so only differences between one element's crystals should be set against measurements."}, "notes": ["The hole leaves the supercell charged. The DFT code adds 0.49 eV for its periodic images, with the electrons' permittivity of 4.0 to 4.4 that it gives in r²SCAN.", "Counted from the valence band's top, an energy tells as much of that top as of the atom's charge, and a spectrum that is counted from the Fermi level would lie higher.", "The energies are the calculation's own, with no measured line to set their scale. In the supercell, the DFT code's search for a lower state of the electrons was off. Satellites, vibrations and surfaces are left out.", "The remaining notes are on the crystal's structure and ground state.", "In our tests on thirteen oxides of pentavalent V, the gap in r²SCAN was from 13% narrower than the measured one to 30% wider, and more often wider."], "structure": {"cell": {"a": 5.576, "b": 8.194, "c": 6.017}, "sites": [["Ga", "4a", 0, 0, 0], ["V", "4c", 0, 0.3579, 0.25], ["O", "8f", 0, 0.238, 0.0297], ["O", "8g", 0.2338, 0.9794, 0.25]], "relaxed_in": "r²SCAN", "starting_structure": "a calculated one from the Alexandria database"}, "values": {"binding_energy_from_the_valence_band_top_eV": 1111.82, "counted_from": "the valence band's top"}, "ground_state": {"method": "r²SCAN", "program": "dft", "energy_above_hull_meV_per_atom": 0, "magnetic_order": "none"}, "notes_on_the_results": {"notes": ["The same calculation in plain r²SCAN gives 1117.99 eV. Part of that difference is the core's own, and alike in all of the element's crystals."]}, "run_times": {"this_property": ["HSE06 single point (12 atoms, 32 k-points): 7 s on 16 vCPUs (AMD EPYC).", "r²SCAN DFPT permittivity and Born charges with their ground state (12 atoms, 60 k-points, further k-points of its own for the field's response): 5 s on 16 vCPUs (AMD EPYC).", "pydefect, image-charge correction: 2 s on 4 vCPUs (Intel Xeon).", "HSE06 ΔSCF core-level binding energy from a ground state and a spin-polarised core-hole run (96 atoms, 4 k-points): 26 min on 32 vCPUs (AMD EPYC).", "r²SCAN single point (12 atoms, 32 k-points): 4 s on 4 vCPUs (AMD EPYC).", "r²SCAN ΔSCF core-level binding energy from a ground state and a spin-polarised core-hole run (96 atoms, 4 k-points): 49 s on 16 vCPUs (AMD EPYC).", "Together these used 14 vCPU-hours."]}}